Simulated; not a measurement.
{"formula": "TlS", "space_group": "R-3m", "property": "electric field gradients and quadrupole couplings", "method": {"name": "r²SCAN+rVV10", "program": "dft", "known_error": "In our tests on 74 crystals, 83 quadrupole couplings of various elements lay typically 10% from the measured ones, and within 25% four times in five, though small ones can be far off."}, "notes": ["The gradients are for atoms at rest. Vzz is the tensor's principal value of largest size. A coupling is the size of eQVzz/h, for the isotope's tabulated quadrupole moment Q (Stone, IAEA, INDC(NDS)-0833, 2021). A site's number counts its element's sites in the structure's order.", "Spin–orbit coupling is left out, which can move the gradients at and beside Tl. In our tests it moved some heavy elements' by next to nothing, and Bi's in Bi₂Se₃ by over half.", "We haven't compared a gradient at Tl1 and Tl2 with measurement, so the known error doesn't cover it."], "caution": "Some of these results are doubtful; see the notes after them.", "structure": {"cell": {"a": 3.974, "c": 21.677}, "sites": [["Tl", "3a", 0, 0, 0], ["Tl", "3b", 0, 0, 0.5], ["S", "6c", 0, 0, 0.2359]], "relaxed_in": "r²SCAN+rVV10", "starting_structure": "a calculated one from the Materials Project"}, "values": {"sites": {"Tl1": {"Vzz_1e21_V_per_m2": -8.28, "asymmetry": 0.0}, "Tl2": {"Vzz_1e21_V_per_m2": 3.74, "asymmetry": 0.0}, "S": {"Vzz_1e21_V_per_m2": -0.81, "asymmetry": 0.0, "Vzz_axis": "along c", "isotope": "33S", "quadrupole_coupling_size_MHz": 1.36, "highest_NQR_line_MHz": 0.682}}}, "ground_state": {"method": "r²SCAN+rVV10", "program": "dft", "energy_above_hull_meV_per_atom": 3, "magnetic_order": "none"}, "notes_on_the_results": {"notes": ["By Löwdin's projections, S's p orbital along the axis of Vzz holds 1.52 electrons, and the two across it 1.51 each on average. These counts move charge from anions to cations, so they compare only between sites with like neighbours, and to about 0.03 electron. In our tests an imbalance of under 0.2 electron followed the gradient poorly.", "At Tl1 and Tl2, a coarser mesh of k-points may change the gradient by up to a quarter, or by 0.04 × 10²¹ V/m² where it is small."]}, "run_times": {"this_property": ["r²SCAN+rVV10 single point with electric field gradients, 2 runs (4 atoms): 7 s (4,624 k-points) and 12 s (10,976 k-points) on 16 vCPUs (AMD EPYC).", "r²SCAN+rVV10 single point (4 atoms, 2,646 k-points): 15 s on 4 vCPUs (AMD EPYC).", "Together these used 6.1 vCPU-minutes."]}}